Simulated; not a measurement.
{"formula": "Cu2Ru3O8", "space_group": "C2/m", "property": "Mössbauer parameters", "of": {"nucleus": "99Ru"}, "method": {"name": "r²SCAN", "program": "dft", "known_error": "In our tests its isomer shifts missed 11 measured ones by 0.06 mm/s on average, of a range of 1.9."}, "notes": ["The hyperfine field rests on the calculated magnetic order, leaves out its orbital and dipolar parts, which can be as large, and isn't given as a value. In our tests on two oxides, with parallel spins, it was 0.9 and 2.9 times the measured one.", "The isomer shift is against Ru metal, from the density at the nucleus by a straight line that is fitted to the measured shifts of 11 sites. Four of those are complex ions, which we calculated in salts of our own choice. We haven't compared this nucleus's calculated couplings with measured ones.", "The gradients are those of the magnetic state, whose order, uneven filling of the orbitals or slight distortion can give a site a gradient or an asymmetry that the structure's symmetry forbids.", "The gradient at Ru depends on how its open d shell is filled, which spin–orbit coupling, left out here, can change. In our tests on four salts of Fe with nearly degenerate d orbitals, the splittings were mostly 1.6 to 3 times too large.", "The remaining notes are on the crystal's structure and ground state.", "r²SCAN+U can choose the wrong magnetic order, or give one to a crystal that really has none.", "Where Cu is beyond divalent, the gap and the moments can be false: r²SCAN with a U gave both to LaCuO₃, whose films are paramagnetic metals (Wang et al., arXiv:2504.07369, 2025)."], "caution": "The crystal's structure or ground state is in some doubt; see the notes after the results.", "values": {"sites": {"Ru1": {"isomer_shift_mm_per_s": -0.32, "quadrupole_coupling_mm_per_s": 1.16, "Vzz_1e21_V_per_m2": 15.0, "asymmetry": 0.29, "Vzz_axis": "at 16° to its shortest bond (to O)", "contact_hyperfine_field_T": null}, "Ru2": {"isomer_shift_mm_per_s": -0.22, "quadrupole_coupling_mm_per_s": 0.66, "Vzz_1e21_V_per_m2": 8.46, "asymmetry": 0.17, "Vzz_axis": "at 27° to its shortest bond (to O)", "contact_hyperfine_field_T": null}}, "mean_isomer_shift_mm_per_s": -0.25}, "structure": {"cell": {"a": 9.902, "b": 5.577, "c": 5.271, "beta": 101.85}, "sites": [["Cu", "4i", 0.2785, 0, 0.9336], ["Ru", "2a", 0, 0, 0], ["Ru", "4h", 0, 0.2805, 0.5], ["O", "4i", 0.096, 0, 0.3721], ["O", "4i", 0.376, 0, 0.6178], ["O", "8j", 0.1177, 0.241, 0.8612]], "relaxed_in": "r²SCAN+U (U = 3 eV on Cu)", "starting_structure": "a calculated one from the Open Quantum Materials Database"}, "ground_state": {"method": "r²SCAN+U", "program": "dft", "energy_above_hull_meV_per_atom": 117, "magnetic_order": "antiferromagnetic"}, "notes_on_the_results": {"notes": ["The parameters are for atoms at rest. Velocities are for the γ ray of 89.4 keV. They are calculated without the U, on the structure and in the magnetic order that r²SCAN+U gave. The coupling is eQVzz, for the excited level's tabulated quadrupole moment Q of +231 mb (Stone, IAEA, INDC(NDS)-0833, 2021). A site's number counts its element's sites in the structure's order.", "At Ru1 the calculation gives a contact hyperfine field of size 26.7 T.", "At Ru2 the calculation gives a contact hyperfine field of size 8.2 T.", "By Löwdin's projections, Ru1's d orbitals hold 6.27 electrons, and dxy + dx²−y² − (dxz + dyz)/2 − dz² is +0.48, with z along the axis of Vzz; Ru2's d orbitals hold 6.27 electrons, and dxy + dx²−y² − (dxz + dyz)/2 − dz² is +0.32, with z along the axis of Vzz. These counts move charge from anions to cations, so they compare only between sites with like neighbours, and to about 0.03 electron. A positive imbalance makes Vzz more positive, but uneven p orbitals, which aren't counted, often outweigh it.", "The remaining notes are on the crystal's structure and ground state.", "In its magnetic order, a distortion strains the crystal by up to 1.5% and shifts atoms by up to 0.03 Å, which is averaged out in the structure that is given.", "The electrons with a U may settle in several states, and this is the lowest that a search found in this cell.", "The crystal has moments on Ru, which has no U, and in our tests on such compounds so narrow a gap in r²SCAN+U was typically a seventh of HSE06's.", "The ground state leaves out spin–orbit coupling, which is strong on Ru, and can change or remove the moments, and with them the order and any gap."]}, "run_times": {"this_property": ["r²SCAN single point, 3 runs (26 atoms, spin-polarised): from 31 s (32 k-points) to 3.9 min (360 k-points) on 16 vCPUs (AMD EPYC), summing to 8.1 min.", "r²SCAN single point with electric field gradients, 2 runs (26 atoms, spin-polarised): 79 s (224 k-points) and 3.1 min (378 k-points) on 16 vCPUs (AMD EPYC).", "Together these used 3.4 vCPU-hours."]}}